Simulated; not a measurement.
{"material": "amorphous Dy₂Mg₂O₅ on GaN", "family": "amorphous insulators on GaN and silicon carbide", "design": {"channel": "GaN", "host": "Dy", "guest": "Mg", "share": 0.5, "nitrogen": 0}, "what": "band alignment of amorphous Dy₂Mg₂O₅ on GaN(0001)", "method": "The line-up is the mean of 10 stacks in r²SCAN, and the insulator's edges are the median of 6 vibrating cells in dielectric-dependent PBE0. All were quenched with the learned potential PET-MAD. The channel's edges are HSE06's, with spin–orbit coupling. The code is our DFT code, but for the channel's lattice and spin–orbit shift and the permittivity, which are VASP's. The interfaces are abrupt, with no interlayer. A stack has a gap if r²SCAN gives it over 0.3 eV at its one k-point. The others are averaged in, and the barriers are unsound if they are the majority. The optical permittivity is from r²SCAN in VASP.", "check_against_measurements": {"summary": "Barriers for holes were compared with 18 photoemission values from three groups, mostly of simple oxides on GaN. A change of insulator within one group's values was 0.63 eV off, against 1.03 eV for predicting no change, but among the metal oxides alone it was hardly better than predicting no change. Barriers for electrons failed the same check (1.6 eV off, no better than no change), and oxynitrides, the interface's own dipole and the other properties are unchecked.", "properties": {"barrier for holes": {"bar": "missed, with an error in a change of 0.63 eV, where 0.5 was allowed and predicting no change gives 1.03", "least_change_taken_as_resolved": "0.65 eV"}}, "failed": {"barrier for electrons": "an error in a change of 1.63 eV, against a bar of 0.50 and 1.60 for predicting no change"}}, "known_limit": "Against 12 measured cases on GaN and SiC, ten of this method's conduction edges were within about 0.8 eV, as often high as low. MgO's was about 3 eV too low, and that of an oxide of Al and Ti 1.5 eV too high. So a change in the barrier for electrons between insulators was no better than predicting none. Where our DFT code holds a lanthanide's 4f shell in the core, it uses pslibrary's PAW files with an added f projector. That projector was set by agreement with VASP, so a repeat in VASP isn't wholly independent.", "caveats": ["The learned potential treated Dy as Y. DFT has Dy with its 4f shell in the core, so the edges leave out any 4f levels.", "By our own rule, a cell is partly crystallised if its cations' strongest Bragg peak is over half a perfect crystal's. Glassy ones have 0.15 to 0.4 of it, and some lie between.", "The hybrid's gaps of these glasses can miss those of real films by about 2 eV either way. Silica's is 9.9 eV against a measured 8.9 (Afanas'ev and Stesmans, 2000), and MgO's barriers on GaN are 2.3 eV for holes and 0.1 for electrons, against a measured 1.2 and 2.8 (Supardan and colleagues, 2019)."], "against_photoemission": "This very pair wasn't compared. In the check's MgO on GaN, the insulator's conduction edge over the channel's valence edge is 2.91 eV below one group's measured value, and the barrier for holes is 1.12 eV above one group's measured value. This design may miss by another amount.", "percent_of_stacks_with_a_gap": 100.0, "channel_gap_ev": 3.154, "values": {"electron_barrier_ev": 1.239, "hole_barrier_ev": 1.193, "insulator_gap_ev": 5.586, "density_g_cm3": 6.246, "optical_permittivity": 3.483}, "standard_errors_of_sampling": {"electron_barrier_ev": 0.085, "hole_barrier_ev": 0.097, "insulator_gap_ev": 0.075, "density_g_cm3": 0.045, "optical_permittivity": 0.025}, "partly_crystallised_but_counted_with_the_rest": {"stacks": "1 of 10", "cells_of_the_glass": "0 of 6"}, "definitions": "The barrier for holes is the channel's valence edge less the insulator's, and that for electrons is the insulator's conduction edge less the channel's. By our own rule, the glass's valence edge passes over one filled level for every 20 anions, which in oxides usually puts it 0.2 to 0.7 eV under the highest, and with nitrogen can put it further. Its conduction edge passes over up to as many empty levels that are spread over fewer than ten atoms.", "run_times": ["r²SCAN and HSE06 on the channel's crystal in our DFT code (4 atoms): 11 s on 16 vCPUs (Intel Xeon).", "melt, quench and vibrations of the glass with PET-MAD, 6 runs (108 atoms): 1,722 to 2,283 s each on 4 vCPUs (AMD EPYC).", "r²SCAN relaxation of the glass in our DFT code, 6 runs (108 atoms): 106 to 347 s each on 16 vCPUs (AMD EPYC, Intel Xeon).", "levels of the glass in our DFT code, once with HSE06 and twice with dielectric-dependent PBE0, 6 runs (108 atoms): 247 to 714 s each on 16 vCPUs (AMD EPYC, Intel Xeon).", "melt and quench of the insulator on the channel with PET-MAD, 10 runs (294 atoms): 1,310 to 3,561 s each on 16 vCPUs (AMD EPYC).", "r²SCAN relaxation of the stack in our DFT code, 10 runs (384 atoms): 302 to 1,383 s each on 16 vCPUs (AMD EPYC, Intel Xeon)."]}